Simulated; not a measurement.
{"formula": "Zr6Ru5Pt", "space_group": "Immm", "property": "Mössbauer parameters", "of": {"nucleus": "99Ru"}, "method": {"name": "r²SCAN", "program": "dft", "known_error": "In our tests its isomer shifts missed 11 measured ones by 0.06 mm/s on average, of a range of 1.9."}, "notes": ["The parameters are for atoms at rest. Velocities are for the γ ray of 89.4 keV. The coupling is eQVzz, for the excited level's tabulated quadrupole moment Q of +231 mb (Stone, IAEA, INDC(NDS)-0833, 2021). A site's number counts its element's sites in the structure's order.", "The isomer shift is against Ru metal, from the density at the nucleus by a straight line that is fitted to the measured shifts of 11 sites. Four of those are complex ions, which we calculated in salts of our own choice. We haven't compared this nucleus's calculated couplings with measured ones.", "Spin–orbit coupling is left out, which can move the gradients at and beside Pt. In our tests it moved some heavy elements' by next to nothing, and Bi's in Bi₂Se₃ by over half."], "values": {"sites": {"Ru1": {"isomer_shift_mm_per_s": -0.01, "quadrupole_coupling_mm_per_s": 0.29, "Vzz_1e21_V_per_m2": 3.71, "asymmetry": 0.28, "Vzz_axis": "along b"}, "Ru2": {"isomer_shift_mm_per_s": -0.06, "quadrupole_coupling_mm_per_s": -0.04, "Vzz_1e21_V_per_m2": -0.46, "asymmetry": 0.8, "Vzz_axis": "along a"}, "Ru3": {"isomer_shift_mm_per_s": -0.05, "quadrupole_coupling_mm_per_s": -0.13, "Vzz_1e21_V_per_m2": -1.62, "asymmetry": 0.25, "Vzz_axis": "along b"}}, "mean_isomer_shift_mm_per_s": -0.04}, "structure": {"cell": {"a": 4.621, "b": 6.563, "c": 13.859}, "sites": [["Zr", "4g", 0, 0.2446, 0], ["Zr", "8l", 0, 0.2524, 0.3317], ["Ru", "2b", 0, 0.5, 0.5], ["Ru", "4i", 0, 0, 0.1664], ["Ru", "4j", 0.5, 0, 0.3333], ["Pt", "2c", 0.5, 0.5, 0]], "relaxed_in": "r²SCAN", "starting_structure": "a calculated one from the Alexandria database"}, "ground_state": {"method": "r²SCAN", "program": "dft", "energy_above_hull_meV_per_atom": 70, "magnetic_order": "none"}, "notes_on_the_results": {"notes": ["At Ru1, a coarser mesh of k-points changes the quadrupole coupling by 0.02 mm/s.", "At Ru2, a coarser mesh of k-points changes the quadrupole coupling by 0.01 mm/s.", "At Ru3, a coarser mesh of k-points changes the quadrupole coupling by 0.01 mm/s.", "By Löwdin's projections, Ru1's d orbitals hold 7.46 electrons, and dxy + dx²−y² − (dxz + dyz)/2 − dz² is −0.03, with z along the axis of Vzz; Ru2's d orbitals hold 7.43 electrons, and dxy + dx²−y² − (dxz + dyz)/2 − dz² is −0.01, with z along the axis of Vzz; Ru3's d orbitals hold 7.45 electrons, and dxy + dx²−y² − (dxz + dyz)/2 − dz² is +0.02, with z along the axis of Vzz. These counts move charge from anions to cations, so they compare only between sites with like neighbours, and to about 0.03 electron. A positive imbalance makes Vzz more positive, but uneven p orbitals, which aren't counted, often outweigh it."]}, "run_times": {"this_property": ["r²SCAN single point with electric field gradients, 2 runs (12 atoms): 13 s (432 k-points) and 23 s (960 k-points) on 16 vCPUs (Intel Xeon).", "r²SCAN single point (12 atoms, 432 k-points): 17 s on 16 vCPUs (Intel Xeon).", "Together these used 14 vCPU-minutes."]}}